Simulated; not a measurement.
{"title": "The residual resistivity of amorphous Ir24Ta36N40", "composition, at.%": {"Ir": 24.3, "Ta": 35.7, "N": 40.0}, "series": ["The residual resistivity of amorphous Ir–Ta–N with Ir:Ta about 2:3", "The residual resistivity of amorphous Ir–Ta–N with about 40 at.% N"], "method": "The Kubo–Greenwood formula, summed by our own script on the levels and velocities of plane-wave PAW DFT in VASP 6.6.1, in r²SCAN, PBEsol and LDA, all on structures that PBEsol relaxed at 520 eV on 2×2×2 k-points. Each method has one self-consistent run on each cell, on 8 other inequivalent k-points, at 400 eV, with a Gaussian smearing of 0.1 eV and the PBE PAW datasets N, Ta and Ir. The runs have no spin, and no moments were tried. A periodic cell conducts perfectly by itself, so each one's conductivity, as a mean over directions, was summed with an added scattering rate η of 0.1 to 0.5 eV (a Lorentzian's half width), and fitted to 1/(ρ + aη) + cη. The result is the cells' mean ρ, and the extrapolation is our own. The atoms are at rest, so it leaves out phonons, as well as grain boundaries, surfaces, spin–orbit coupling and localisation beyond the cell.", "structures found by": "Three glasses of 140 atoms in a cube were quenched on the learned potential PET-MAD-XS, which has no spin, with every mass set to 40 u. Each random packing was held at 4200 K for 4 ps, cooled to 1260 K at a fixed volume, in 20 ps, and then further at zero pressure. The learned potential PET-MAD relaxed its atoms, and PBEsol then relaxed those and its volume. That is a far faster quench than any real one, and a deposited film may be less dense, differently ordered, partly crystalline or of several phases.", "our tests": "We haven't tested the size of the glass's cell, or the speed of its quench.", "lab check": "This method missed its lab check on glasses. r²SCAN (or PBEsol, for one with moments) was off by a factor of 1.5 on average, where our limit for passing is 1.35, against the measured resistivities of 14 amorphous alloys of transition metals with Si, Al or N. It was too low for 12 of them, and sevenfold too low for the richest in Si. It also put two of Ti with Si in the wrong order, among three pairs that differ only in composition. All were of two elements, only one had N, and none had Cu, Ru, Rh, Ir, B, C, O or two transition metals.", "doubts": ["Some of these results are doubtful; see the notes after them."], "results": {"r²SCAN": {"the residual resistivity, in µΩ·cm": 418, "the same from each cell alone, µΩ·cm": [339, 410, 505], "the same from η of 0.2 to 0.6 eV, µΩ·cm": 421, "states at the Fermi level, per eV and atom": 0.33}, "PBEsol": {"the residual resistivity, in µΩ·cm": 377, "the same from each cell alone, µΩ·cm": [319, 368, 445], "the same from η of 0.2 to 0.6 eV, µΩ·cm": 378, "states at the Fermi level, per eV and atom": 0.36}, "LDA": {"the residual resistivity, in µΩ·cm": 370, "the same from each cell alone, µΩ·cm": [313, 361, 434], "the same from η of 0.2 to 0.6 eV, µΩ·cm": 371, "states at the Fermi level, per eV and atom": 0.36}}, "the methods' range, as % of their mean": 12, "each element's rough share of the states at the Fermi level within the atoms' spheres, in r²SCAN, %": {"Ir": 48, "Ta": 44, "N": 7}, "the relaxed cells, in PBEsol": {"density, g/cm³": 14.3, "shortest and typical distance from an atom of the first element to the nearest of the second, Å": {"Ir–Ir": [2.49, 2.6], "Ir–Ta": [2.42, 2.6], "Ir–N": [1.94, 2.59], "Ta–Ta": [2.8, 3.02], "Ta–N": [1.88, 2.01], "N–N": [2.35, 2.65]}}, "the first cell": {"vectors, Å": [[12.29, 0.0, 0.0], [0.0, 12.29, 0.0], [0.0, 0.0, 12.29]], "atoms, Å": [["N", 2.26, 6.67, 7.33], ["N", 11.23, 2.12, 10.26], ["N", 1.8, 12.05, 6.55], ["N", 3.76, 10.58, 4.73], ["N", 1.01, 9.9, 1.61], ["N", 11.38, 2.43, 7.06], ["N", 3.41, 7.31, 5.0], ["N", 11.79, 7.76, 6.95], ["N", 1.26, 1.94, 11.52], ["N", 1.6, 6.02, 1.83], ["N", 11.45, 10.44, 6.98], ["N", 2.15, 9.05, 11.72], ["N", 11.53, 5.46, 11.59], ["N", 1.82, 9.32, 8.36], ["N", 10.36, 4.96, 9.2], ["N", 9.47, 0.53, 6.92], ["N", 0.07, 11.85, 0.2], ["N", 6.07, 2.72, 7.31], ["N", 8.54, 6.53, 5.01], ["N", 3.78, 11.7, 8.29], ["N", 0.09, 1.13, 5.21], ["N", 9.06, 2.41, 8.94], ["N", 7.67, 1.81, 5.47], ["N", 4.74, 1.76, 4.82], ["N", 3.24, 8.47, 2.64], ["N", 10.07, 8.79, 5.07], ["N", 1.35, 4.21, 10.27], ["N", 4.04, 3.67, 9.74], ["N", 9.97, 2.84, 4.1], ["N", 3.96, 1.38, 11.2], ["N", 0.42, 4.85, 7.88], ["N", 0.2, 3.5, 1.17], ["N", 10.35, 12.23, 10.14], ["N", 0.02, 10.15, 3.77], ["N", 8.82, 4.08, 6.55], ["N", 10.97, 5.06, 2.93], ["N", 10.92, 5.48, 5.89], ["N", 1.71, 4.73, 5.0], ["N", 3.29, 7.09, 0.33], ["N", 11.56, 7.68, 9.97], ["N", 0.43, 0.58, 8.59], ["N", 4.47, 6.06, 9.3], ["N", 12.0, 10.24, 10.07], ["N", 1.81, 6.77, 9.89], ["N", 2.1, 11.77, 10.53], ["N", 12.03, 7.64, 0.73], ["N", 1.53, 9.58, 5.57], ["N", 7.68, 4.02, 3.91], ["N", 9.45, 7.71, 8.37], ["N", 6.31, 5.64, 6.89], ["N", 11.37, 1.02, 2.2], ["N", 0.71, 7.07, 4.36], ["N", 6.64, 3.95, 9.77], ["N", 4.18, 11.1, 12.22], ["N", 10.57, 11.75, 4.64], ["N", 3.75, 4.52, 6.83], ["Ta", 11.69, 11.25, 2.17], ["Ta", 12.22, 5.73, 9.69], ["Ta", 4.25, 11.85, 10.25], ["Ta", 4.51, 0.76, 0.86], ["Ta", 8.59, 4.43, 10.02], ["Ta", 5.34, 4.43, 8.18], ["Ta", 10.81, 3.01, 2.25], ["Ta", 5.67, 2.28, 10.54], ["Ta", 3.62, 7.38, 10.65], ["Ta", 9.59, 4.88, 4.43], ["Ta", 7.74, 1.53, 7.61], ["Ta", 12.12, 8.56, 5.12], ["Ta", 9.14, 1.6, 10.89], ["Ta", 5.85, 7.38, 8.52], ["Ta", 1.02, 1.63, 6.99], ["Ta", 10.62, 1.08, 8.51], ["Ta", 2.55, 5.1, 8.71], ["Ta", 4.72, 5.91, 5.49], ["Ta", 12.03, 5.53, 1.29], ["Ta", 7.18, 4.42, 1.99], ["Ta", 10.38, 1.34, 5.35], ["Ta", 1.66, 8.04, 1.19], ["Ta", 5.58, 5.21, 11.04], ["Ta", 4.72, 8.82, 4.3], ["Ta", 4.91, 7.71, 1.42], ["Ta", 1.08, 8.67, 10.1], ["Ta", 10.64, 4.2, 7.42], ["Ta", 10.86, 9.24, 8.61], ["Ta", 2.07, 10.03, 3.47], ["Ta", 12.05, 3.44, 11.36], ["Ta", 1.88, 11.34, 8.49], ["Ta", 8.65, 8.19, 3.73], ["Ta", 3.25, 3.29, 4.81], ["Ta", 5.95, 10.22, 0.05], ["Ta", 2.79, 8.44, 6.72], ["Ta", 0.82, 1.5, 1.16], ["Ta", 2.35, 6.07, 3.69], ["Ta", 2.87, 3.22, 11.31], ["Ta", 10.61, 10.81, 11.56], ["Ta", 6.27, 0.36, 5.18], ["Ta", 9.48, 10.8, 6.24], ["Ta", 9.85, 7.28, 6.43], ["Ta", 10.62, 7.32, 11.75], ["Ta", 0.24, 0.43, 10.63], ["Ta", 0.7, 5.95, 6.24], ["Ta", 3.27, 0.25, 5.22], ["Ta", 2.1, 10.96, 0.2], ["Ta", 7.1, 3.78, 5.8], ["Ta", 8.11, 1.92, 3.4], ["Ta", 0.17, 11.31, 5.5], ["Ir", 4.94, 11.45, 3.27], ["Ir", 9.5, 0.76, 1.36], ["Ir", 8.08, 11.68, 11.83], ["Ir", 3.04, 2.75, 2.02], ["Ir", 5.31, 9.22, 6.88], ["Ir", 8.69, 9.11, 11.31], ["Ir", 6.6, 9.53, 2.58], ["Ir", 6.44, 9.8, 9.74], ["Ir", 9.37, 5.98, 1.98], ["Ir", 8.04, 8.98, 7.59], ["Ir", 2.55, 0.05, 2.4], ["Ir", 1.5, 1.72, 4.02], ["Ir", 3.27, 5.15, 0.73], ["Ir", 8.95, 10.9, 9.28], ["Ir", 8.74, 11.68, 3.79], ["Ir", 6.8, 0.23, 9.76], ["Ir", 6.36, 6.75, 3.13], ["Ir", 5.02, 0.85, 7.65], ["Ir", 7.13, 9.98, 5.17], ["Ir", 5.17, 3.48, 0.69], ["Ir", 6.23, 7.76, 11.43], ["Ir", 5.52, 1.96, 2.94], ["Ir", 4.62, 4.72, 3.16], ["Ir", 3.23, 2.6, 7.27], ["Ir", 6.96, 11.31, 7.43], ["Ir", 8.09, 7.03, 9.64], ["Ir", 6.84, 7.39, 5.76], ["Ir", 9.17, 3.52, 0.36], ["Ir", 7.02, 12.04, 1.86], ["Ir", 7.16, 1.87, 0.46], ["Ir", 3.87, 9.39, 9.06], ["Ir", 8.07, 7.96, 1.18], ["Ir", 9.3, 10.29, 1.53], ["Ir", 8.03, 5.82, 12.05]]}, "notes_on_the_results": {"doubts": ["Above about 300 µΩ·cm, localisation and the functionals' too small gaps matter, so the true value may be far higher.", "Its elements have begun to part, on the scale of the whole cell, so the value may depend on the cell's size."]}, "run_times": ["melting and quenching, on the learned potential PET-MAD-XS, 3 runs (140 atoms): 778 to 1,614 s each on 4 vCPUs (AMD EPYC, Intel Xeon).", "relaxations with the learned potential PET-MAD, and not DFT, 3 runs (140 atoms): 23 to 39 s each on 4 vCPUs (Intel Xeon).", "PBEsol relaxation, in VASP, 8 runs (140 atoms): 1,178 to 3,315 s each on 32 vCPUs (AMD EPYC, Intel Xeon).", "r²SCAN single point with optical matrix elements, in VASP, 3 runs (140 atoms): 1,097 to 1,764 s each on 32 vCPUs (AMD EPYC, Intel Xeon).", "PBEsol single point with optical matrix elements, in VASP, 3 runs (140 atoms): 828 to 954 s each on 32 vCPUs (AMD EPYC, Intel Xeon).", "LDA single point with optical matrix elements, in VASP, 3 runs (140 atoms): 563 to 951 s each on 32 vCPUs (AMD EPYC)."]}